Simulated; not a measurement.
{"formula": "Ag3AsO4", "space_group": "P-43n", "property": "effective masses", "method": {"name": "HSE06 with spin–orbit coupling for the holes and without phonons, as the bare bands' conductivity masses, averaged over each edge's carriers at 300 K", "program": "dft", "known_error": "In our tests on 15 crystals without moments and with gaps over 1 eV, HSE06's electron masses were typically 10% from the measured ones, while holes' are less sure."}, "notes": ["The remaining notes are on the crystal's structure and ground state.", "A real form can lie above another if it is made at high pressure or temperature. DFT can also misrank two forms, as r²SCAN puts rutile above anatase, and hcp Co above bcc.", "r²SCAN puts Cu's and Ag's filled d levels too high, so such a compound's gap is typically 0.8 to 1.5 eV too narrow, and can close."], "caution": "The crystal's structure or ground state is in some doubt; see the notes after the results.", "values": {"electron_mass_mₑ": 0.33, "electron_density_of_states_mass_mₑ": 0.32, "effective_density_of_conduction_states_at_300_K_per_cm3": 4.6e+18, "hole_mass_mₑ": 1.7, "hole_density_of_states_mass_mₑ": 3.7, "effective_density_of_valence_states_at_300_K_per_cm3": 1.8e+20}, "structure": {"cell": {"a": 6.139}, "sites": [["Ag", "6c", 0.25, 0.5, 0], ["As", "2a", 0, 0, 0], ["O", "8e", 0.1601, 0.1601, 0.1601]], "relaxed_in": "r²SCAN", "starting_structure": "a calculated one from the Materials Project"}, "ground_state": {"method": "r²SCAN", "program": "dft", "energy_above_hull_meV_per_atom": 9, "magnetic_order": "none"}, "notes_on_the_results": {"notes": ["Electrons at 300 K, from the DFT code's levels in HSE06, without spin–orbit coupling, which in r²SCAN hardly moves the levels near the edge. The sums are on a k-mesh of 10,648 points, which is filled where there are carriers. HSE06's levels were found at 15 distinct points, and give a gap of 1.25 eV. The electrons lie in one valley at Γ.", "Over all their valleys, the conductivity mass is 0.33 mₑ in all directions. The density-of-states mass is 0.32 mₑ, and so the complexity factor is 1.0, which is that mass over the conductivity mass's harmonic mean in all three directions, both unrounded, to the power 3/2. Among the calculated states within 0.1 eV of the edge, the next band lies at least 4.38 eV higher at the same wavevector.", "Holes at 300 K, from the DFT code's levels in HSE06, with spin–orbit coupling. The sums are on a k-mesh of 1,728 points, which is filled where there are carriers. HSE06's levels were found at 75 distinct points, and give a gap of 1.23 eV. The holes lie in three valleys at M. Another maximum is 0.11 eV further from the gap, in one valley at Γ.", "Over all their valleys, the conductivity mass is 1.73 mₑ in all directions. The density-of-states mass is 3.72 mₑ, and so the complexity factor is 3.2, which is that mass over the conductivity mass's harmonic mean in all three directions, both unrounded, to the power 3/2. Among the calculated states within 0.1 eV of the edge and the valleys within 0.2 eV, the next band lies at least 0.03 eV lower at the same wavevector.", "HSE06 can misplace one valley against another by 0.1 eV. The assured values, the least that are left with any one moved that far, though none beyond 0.2 eV is moved towards the edge, are 3.70 mₑ for the density-of-states mass and 3.1 for the complexity factor. With such a move either way, of the farther valleys too, or with none, the conductivity mass is estimated at 1.72 to 1.90 mₑ.", "The remaining notes are on the crystal's structure and ground state.", "The crystal lies 9 meV per atom above another structure of this formula, one built by analogy with a form of Ag₃VO₄, in space group C2/c."]}, "run_times": {"this_property": ["HSE06 single point with band energies, 8 runs (16 atoms, 54 k-points): from 45 s (bands at 1 k-point) to 1.9 min (bands at 4 k-points) on 16 vCPUs, summing to 8.0 min.", "r²SCAN single point with band energies, 2 runs (16 atoms, 32 k-points): 9 s (bands at 17 k-points) and 21 s (bands at 16 k-points) on 4 vCPUs.", "r²SCAN+SOC single point with band energies, 3 runs (16 atoms, 32 k-points): from 18 s (bands at 2 k-points) to 34 s (bands at 17 k-points) on 32 vCPUs (AMD EPYC), summing to 86 s.", "HSE06+SOC single point with band energies, 13 runs (16 atoms, 32 k-points): from 2.9 min (bands at 6 k-points) to 15 min (bands at 8 k-points) on 32 vCPUs, summing to 79 min.", "Together these used 45 vCPU-hours."]}}